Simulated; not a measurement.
{"formula": "HfTi4Ir", "space_group": "C2/m", "property": "a calculation that gave no result", "of": {"calculation": "magnetocrystalline anisotropy", "settings": {"functional": "r2SCAN", "self-consistent": false}}, "method": {"name": "magnetocrystalline anisotropy, for the crystal as relaxed in r²SCAN", "program": "dft"}, "caution": "The crystal's structure or ground state is in some doubt; see the notes after the results.", "structure": {"cell": {"a": 9.764, "b": 4.545, "c": 5.52, "beta": 123.05}, "sites": [["Hf", "2a", 0, 0, 0], ["Ti", "4i", 0.3008, 0, 0.6547], ["Ti", "4i", 0.3437, 0, 0.1826], ["Ir", "2c", 0, 0, 0.5]], "relaxed_in": "r²SCAN", "starting_structure": "a calculated one from the Alexandria database"}, "ground_state": {"method": "r²SCAN", "program": "dft", "energy_above_hull_meV_per_atom": 19, "magnetic_order": "antiferromagnetic", "kind_of_order_is_decided_in_this_method": false}, "notes_on_the_results": {"notes": ["The anisotropy is not settled, since the spins' response to spin–orbit coupling could not be solved.", "The remaining notes are on the crystal's structure and ground state.", "The magnetic order is undecided, since the lowest states are too close to rank with confidence. DFT often gives a metal weak moments that the real one lacks, so this one's may not be real."]}, "run_times": {"this_calculation": ["r²SCAN single point with force-theorem magnetic anisotropy, stopped by an error (6 atoms, 384 k-points, spin-polarised): 68 s on 16 vCPUs (AMD EPYC)."]}}